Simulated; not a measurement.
{"formula": "Na4Y3PaSe8", "space_group": "R-3m", "property": "orbital make-up of the electronic states", "method": {"name": "r²SCAN+rVV10, with Löwdin's projections of the states", "program": "our DFT code", "known_error": "In our tests on 61 crystals, our DFT code and VASP agreed within 0.05 eV on a centre and 1 point on a share nine times in ten, but another choice of orbitals often changes a share by 10 to 60% of itself, and typically moves a centre by 0.1 eV, or by 0.3 for an early metal's d and 0.7 for a metal's p."}, "notes": ["Our DFT code projects the states on free atoms' orbitals, made orthogonal by Löwdin's method, and our own script averages over energy, so counts and shares are approximate.", "A shell's centre is the mean energy of the middle 80% of its filled states, over all its element's atoms, and its marks are the means around their 10% and 90% points. Its count includes its share of the bonds, so a formally empty shell has one too.", "Energies are from the Fermi level, and states are counted down to −12 eV, or −17 for Y 4d, Pa 6d and Se 4p. A shell may have gaps between its marks, so its centre is a mean and needn't be a level. Weight in a distant band can pull a mark far out, and the centre too.", "In reality the 5f states of Pa are much changed by spin–orbit coupling and by correlation, which are left out, so their figures are only a rough guide.", "Densities of states are of both spins, and are converged to about 5%, except beside narrow peaks and in dips. Those at the Fermi level are averaged over about 0.1 eV, so beside a steep edge they take in its tail.", "The rest of the states lies in shells that aren't named, such as most elements' outer s, or in no orbital, as between the atoms. Most metals' empty p shells aren't projected on, so their neighbours' counts and shares take in part of that weight.", "The d shells of Y and Pa are wide enough to take in part of the neighbours' states, so their weight in the filled states and at the Fermi level can be too high.", "These states are calculated without spin–orbit coupling, which would split Se 4p.", "The remaining notes are on the crystal's structure and ground state.", "Few compounds of Pa have been made, so a missing competing phase is likelier than usual.", "A partly filled 5f shell has several states in r²SCAN, and a calculation can end in one that is up to 0.1 eV per atom above the lowest, with another gap and another ranking of the magnetic orders.", "r²SCAN+rVV10 can give a metal moments that are too large, or that the real one lacks, and can choose the wrong order."], "caution": "The crystal's structure or ground state is in some doubt; see the notes after the results.", "values": {"filled_shells": {"Y 4d": {"electrons_per_atom": 1.8, "centre_eV": null, "lower_mark_eV": null, "upper_mark_eV": -2.3}, "Pa 6d": {"electrons_per_atom": 2.4, "centre_eV": null, "lower_mark_eV": null, "upper_mark_eV": -2.9}, "Pa 5f": {"electrons_per_atom": 1.9, "centre_eV": -1.17, "lower_mark_eV": -3.8, "upper_mark_eV": -0.1}, "Se 4p": {"electrons_per_atom": 4.8, "centre_eV": -4.07, "lower_mark_eV": -5.3, "upper_mark_eV": -3.1}}, "states_at_the_fermi_level_per_eV_per_atom": 0.33, "mean_states_per_eV_per_atom_in_ranges_from_the_fermi_level": {"−1.5 to 0 eV": 0.083, "−0.3 to 0 eV": 0.21, "0 to 0.3 eV": 0.4, "0 to 1.5 eV": 0.79}, "shares_at_the_fermi_level_percent": {"Y 4d": 37, "Pa 5f": 36, "Pa 6d": 13, "Se 4p": 7, "the rest": 6}, "states_at_the_fermi_level_per_eV_per_atom_of_its_element": {"Y 4d": 0.66, "Pa 6d": 0.71, "Pa 5f": 1.89, "Se 4p": 0.046}}, "structure": {"cell": {"a": 8.246, "c": 20.651}, "sites": [["Na", "3a", 0, 0, 0], ["Na", "9e", 0.5, 0, 0], ["Y", "9d", 0.5, 0, 0.5], ["Pa", "3b", 0, 0, 0.5], ["Se", "6c", 0, 0, 0.2446], ["Se", "18h", 0.1654, 0.8346, 0.0877]], "relaxed_in": "r²SCAN+rVV10", "starting_structure": "a calculated one from the Alexandria database"}, "ground_state": {"method": "r²SCAN+rVV10", "program": "our DFT code", "energy_above_hull_meV_per_atom": 25, "magnetic_order": "antiferromagnetic"}, "notes_on_the_results": {"notes": ["Part of Y 4d lies far down, among the s bands, which pull its lower mark down to −12.2 eV, and can pull its centre too, which comes out at −4.83 eV, so neither is given as a value.", "Part of Pa 6d lies far down, among the s bands, which pull its lower mark down to −14.2 eV, and can pull its centre too, which comes out at −5.64 eV, so neither is given as a value.", "Within 1.5 eV of the Fermi level the density of states, per eV and atom and averaged over about 0.1 eV, is highest (1.64) at +1.35 eV. Unaveraged, it is under 0.002, as in a gap or a very light band, from about −2.58 to −0.53 eV.", "The remaining notes are on the crystal's structure and ground state.", "The ground state's moments on protactinium are the spins alone, without the orbital moments that spin–orbit coupling brings. The real moments on protactinium, and their order, may be quite different, or they may vanish.", "The ground state's Fermi level lies about 0.5 eV above a gap of about 2.1 eV, with 4 electrons between them for every 32 atoms. r²SCAN puts the filled 5f levels of protactinium too high and the empty ones too low, which can close a gap.", "Spin–orbit coupling takes the ground state's density of states at the Fermi level from 0.33 to 0.42 per eV per atom."]}, "run_times": {"this_property": ["Our DFT code, r²SCAN+rVV10 single point with density of states (32 atoms, 75 k-points, 384-point k-mesh for the density of states, spin-polarised): 9.8 min on 16 vCPUs (Intel Xeon)."]}}